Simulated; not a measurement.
{"step": "AlH(CH3)2* → Al(CH3)2* + H*", "covered_by": "(MeCp)*, 5 in the cell, or 2.5 a nm²", "abbreviations": {"MeCp": "methylcyclopentadienyl, C6H7"}, "face": "Al₃Sc(111)", "about": "Part of a network of reactions for the thermal atomic layer deposition of Al3Sc on itself. The slab was cut from the crystal at rev-vdW-DF2's lattice (a = 4.094 Å), and is 7.3 Å thick, with its lowest 50% of atoms held and Al and Sc outermost. In rev-vdW-DF2 it had the lowest surface energy of 9 endings of 5 low-index faces that aren't polar, each in its smallest cell, at chemical potentials midway between those of the film's equilibria with its two neighbouring solids. In rev-vdW-DF2's tests of this slab with Cl, CO and an adatom, a finer k-mesh than the energies' moved an energy of adsorption by up to 0.03 eV (2.3%), a wider cell (where the site was the same) by 0.04 eV (2.8%), and more held layers by 0.11 eV (7.6%), where the percentages are of those energies' mean size.", "method": "Plane-wave PAW DFT in our DFT code. rev-vdW-DF2 made the structures and vibrations, from starts that learned potentials proposed, and r²SCAN+rVV10, optB88-vdW and RPBE are single points on those structures. optB88-vdW is close kin to rev-vdW-DF2, so their agreement shows little. RPBE has no dispersion, so it binds large fragments too weakly, to the slab and to each other. A star marks what is adsorbed. Energies are electronic, with no zero-point energy unless they say so. PET-MAD ran with D3 dispersion. The slab is Al84Sc28, with its lowest 56 atoms held, in a cell of 2.03 nm² by 25 Å, with a dipole correction. Its k-mesh is 2×2 shifted for structures and 2×2 shifted for energies, which are extrapolated from a Gaussian smearing of 0.2 eV. Each energy had a search for lower electronic states. rev-vdW-DF2's also tested for a magnet, and the other methods have spin only where it found one. In a bond or a structure the slab's atoms are marked (s) and the layer's (l), and z is from the slab's highest atom under the layer alone. Atoms count as bonded within 1.22 times the sum of their covalent radii plus 0.1 Å, and hollows of different stacking aren't told apart. Wavenumbers are with the slab held still, so by the reduced mass the stretch of a bond to one of its atoms is too low, by up to about half where that atom is much the lighter. The layer is held still too, so the stretch of a heavy atom's bond to one of its light atoms can be several times too low. The layer's copies are spectators, and whatever the equation names is added to them. Every structure has that same count, which stay whole on the slab but are arranged anew, and its energy is taken against the layer alone, as its own search arranged it, which needn't be the lowest way. What is added can squeeze the spectators into the rest of a small cell, which can cost more than on a wide face at this coverage. Only a metal atom that is added, bare or in a complex, may bond to spectators, and not if one of its ligands is their like. Any other bond to one counts as another species, and so as another step. Whether such a layer would form, or last at a process's temperature, isn't tested here. Each reactant and product is at its lowest found, in a cell of its own with the whole layer. But AlH(CH3)2* was sought by landing the free molecule, so a lower form may lie behind a barrier. A path may pass through such a form, and the values still count from the given one.", "the_layer_alone_in_rev-vdW-DF2": {"copies_by_their_bonds": {"C to 1 Sc (×5)": 5}, "it_rebuilds_the_face": "It moves atoms of the slab by up to about 1.3 Å."}, "search": "The learned potential PET-MAD began 18 scans and 40 guesses with the bonds half made, tried tops in 64 further arrangements of the spectators, and refined the lowest. DFT tried 3 of its lowest paths, and a lower one may exist. Moves between sites, of the spectators too, are taken to be faster than the step.", "known_errors": ["Against 15 barriers of small molecules on Ru, Rh, Ir and NiAl, derived from measurements (three are those of functionals that match molecular beams, one of them RPBE), the mean absolute error was 0.41 eV (46% of the mean size) in rev-vdW-DF2, 0.50 (55%) in r²SCAN+rVV10, 0.35 (39%) in optB88-vdW and 0.16 (18%) in RPBE. On average rev-vdW-DF2 put the 7 from the gas 0.56 eV (77%) too low, the 5 splittings on the surface 0.29 eV (31%) too low and the 3 recombinations 0.28 eV (22%) too high. In rev-vdW-DF2, 29 differences between them of over 0.2 eV (0.87 on average) were 58% off, and 86% had the right sign. So rev-vdW-DF2 missed our pass mark (0.2 eV and 25%, with differences under 50% off and 85% right in sign). RPBE met it. Trends between faces are barely tested. No measured case had a halogen, a precursor or a large ligand, or was on Mo or a silicide.", "In all 26 whole reactions that were checked against tabulated enthalpies (of metal halides, carbonyls and RuO₄), all four methods put the way from the gaseous precursor to the film too far uphill, by a mean 1.6 to 1.9 eV a molecule (47% to 57% of the mean size). Their spread doesn't show this error, and how it's shared among the steps is unknown.", "That check is of clean faces. Among spectators only two values were checked, water's binding among O on Ru and CO's barrier to burning among O on Rh (with 0.44 of a layer, against the measured 0.5), and the mean absolute error was 0.18 eV (20% of the mean size) in rev-vdW-DF2, 0.33 (37%) in r²SCAN+rVV10, 0.18 (21%) in optB88-vdW and 0.27 (30%) in RPBE. These are too few for a pass.", "A lower arrangement may exist. A fragment that is no step's reactant has seldom had such a start.", "Of 161 random states and tops on covered faces, a search twice as long from another seed found one lower by over 0.1 eV for 29 (18%), by 1.12 eV at most, and only a higher one for 25. It found one for 1 of the 2 that had none.", "In 14 random cases with no spin in the narrower cells, VASP's r²SCAN+rVV10 gave the saddles' heights over their two ends within 0.008 eV of this program's on average (1.0% of their mean size), and 0.04 eV at worst."], "outcome": "The top is a saddle that was converged on DFT's forces, with a negative curvature along its mode. DFT relaxations from its two sides gave the structures before and after it. Those could stop at 0.05 eV/Å, so either may be a shelf and no true minimum.", "top_above_the_reactants_eV": {"covered": {"rev-vdW-DF2": 0.27, "r²SCAN+rVV10": 0.25, "optB88-vdW": 0.26, "RPBE": 0.12, "range": "0.15 eV, 67% of their mean size (0.02 eV without RPBE)"}, "clean": {"rev-vdW-DF2": 0.0, "r²SCAN+rVV10": 0.0, "optB88-vdW": 0.01, "RPBE": 0.0}}, "top_above_the_free_molecule_eV": {"covered": {"rev-vdW-DF2": -0.95, "r²SCAN+rVV10": -1.12, "optB88-vdW": -1.01, "RPBE": 0.17, "range": "1.29 eV, 159% of their mean size (0.17 eV without RPBE)", "signs": "differ, but only by RPBE's"}, "clean": {"rev-vdW-DF2": -1.62, "r²SCAN+rVV10": -1.81, "optB88-vdW": -1.59, "RPBE": -0.89}}, "top_above_the_products_eV": {"covered": {"rev-vdW-DF2": 0.41, "r²SCAN+rVV10": 0.46, "optB88-vdW": 0.37, "RPBE": 0.29, "range": "0.17 eV, 44% of their mean size (0.09 eV without RPBE)"}, "clean": {"rev-vdW-DF2": 0.3, "r²SCAN+rVV10": 0.33, "optB88-vdW": 0.31, "RPBE": 0.31}}, "reaction_energy_eV": {"covered": {"rev-vdW-DF2": -0.14, "r²SCAN+rVV10": -0.21, "optB88-vdW": -0.11, "RPBE": -0.17, "range": "0.10 eV, 63% of their mean size (0.10 eV without RPBE)", "signs": "agree"}, "clean": {"rev-vdW-DF2": -0.3, "r²SCAN+rVV10": -0.33, "optB88-vdW": -0.31, "RPBE": -0.32}}, "rise_of_the_top_from_the_clean_face_eV": {"rev-vdW-DF2": 0.67, "r²SCAN+rVV10": 0.68, "optB88-vdW": 0.58, "RPBE": 1.06, "range": "0.48 eV, 64% of their mean size (0.10 eV without RPBE)", "signs": "agree"}, "entrance": "PET-MAD pressed the molecule through the layer onto the slab and lifted it off in several ways, and DFT relaxed only the highest point of the lowest one or two, with the height of its centre held and springs that keep its bonds from stretching far, which can raise it. A point whose layer then moved by over 0.8 Å is passed over, so the easiest way in may be lower. It lay 5.2 Å from the slab, and at -0.20 eV against the free molecule in rev-vdW-DF2. So no clear barrier over the gas was seen, but the potential may hide one further in. The layer moved by up to 0.5 Å in that relaxation, so a point further in may lie higher.", "rates": {"about": "By transition-state theory, at kT/h over the highest in free energy of the top and the two sides, with no tunnelling, diffusion or count of equivalent paths. Where two fragments meet, a constant is per site, and is to be multiplied by both coverages. The adsorbate's atoms vibrate harmonically on a rigid slab, with imaginary modes and those under 50 cm⁻¹ raised to that, which understates the entropy of what is loosely bound. They leave out the layer's own vibrations and the entropy of its arrangements.", "°C": [200, 300, 400], "forward": {"rev-vdW-DF2_zero_point_change_to_the_top_eV": -0.06, "rev-vdW-DF2_prefactor_over_the_top_at_300_°C_per_s": "4.1e+12", "log10_rate_constant_per_s": {"rev-vdW-DF2": [10.3, 10.7, 11.0], "r²SCAN+rVV10": [10.5, 10.9, 11.2], "optB88-vdW": [10.4, 10.8, 11.1], "RPBE": [11.9, 12.0, 12.2], "range": [1.6, 1.3, 1.2], "range_without_RPBE": [0.2, 0.2, 0.2]}}, "backward": {"rev-vdW-DF2_zero_point_change_to_the_top_eV": -0.03, "rev-vdW-DF2_prefactor_over_the_top_at_300_°C_per_s": "1.0e+13", "log10_rate_constant_per_s": {"rev-vdW-DF2": [8.9, 9.6, 10.2], "r²SCAN+rVV10": [8.4, 9.2, 9.8], "optB88-vdW": [9.3, 10.0, 10.5], "RPBE": [10.1, 10.7, 11.1], "range": [1.7, 1.5, 1.3], "range_without_RPBE": [0.9, 0.8, 0.7]}}, "from_the_gas": {"about": "Of an ideal gas that is trapped at every collision, and then either leaves or takes this step, on 15 sites a nm². It assumes a free way to where the path begins, which may be a ready hole in the layer, so the real chance may be orders of magnitude lower.", "collisions_per_site_and_s_at_10_Pa": [11000.0, 9600.0, 8900.0], "log10_chance_per_collision_if_the_way_in_is_free": {"rev-vdW-DF2": [0.0, 0.0, 0.0], "r²SCAN+rVV10": [0.0, 0.0, 0.0], "optB88-vdW": [0.0, 0.0, 0.0], "RPBE": [-7.7, -7.3, -6.9], "range": [7.7, 7.3, 6.9], "range_without_RPBE": [0.0, 0.0, 0.0]}}}, "in_rev-vdW-DF2": {"apart": {"AlH(CH3)2*": "Al to 1 Al and 1 Sc; H to 1 Sc", "Al(CH3)2*": "Al to 2 Al and 1 Sc; C to 1 Sc", "H*": "H to 2 Al and 1 Sc"}, "along_the_path": {"before": {"eV_against_the_top_on_the_structures_mesh": -0.05, "parting_Al1–H10_Å": 1.98, "bonded": "Al to 1 Al and 1 Sc; H to 1 Al and 1 Sc"}, "top": {"eV_against_the_top_on_the_structures_mesh": 0.0, "parting_Al1–H10_Å": 2.36, "bonded": "Al to 1 Al and 1 Sc; H to 1 Al and 1 Sc"}, "after": {"eV_against_the_top_on_the_structures_mesh": -0.17, "parting_Al1–H10_Å": 3.34, "bonded": "Al to 2 Al and 1 Sc; C to 1 Sc; H to 2 Al and 1 Sc"}}, "at_the_top": {"bonds_to_the_slab_Å": {"Al1–Al(s)": [2.66], "Al1–Sc(s)": [2.79], "H10–Al(s)": [1.75], "H10–Sc(s)": [2.06]}, "own_bonds_Å": {"Al1–C2": 2.01, "Al1–C6": 1.98}, "bader_charge_e": -1.01, "bader_charges_e": {"Al1": 1.25, "C2": -0.74, "C6": -0.71}, "work_function_eV": {"the_layer_alone": 3.78, "with_it": 3.76}, "wavenumbers_cm-1": "101i 83 100 122 144 162 185 201 236 239 535 571 588 619 637 709 959 1166 1199 1257 1352 1390 1397 1405 2821 2920 2925 2973 2986 3013", "to_the_nearest_spectators_Å": ["H10–H(l) 2.37", "H4–H(l) 2.70", "H3–H(l) 2.74"], "structure_Å": "Al1 0.00 0.00 1.06; C2 1.37 -1.37 1.61; H3 2.03 -1.93 0.92; H4 0.82 -2.14 2.18; H5 2.03 -0.84 2.31; C6 -0.66 0.94 2.67; H7 -1.07 0.21 3.39; H8 0.19 1.44 3.16; H9 -1.43 1.70 2.47; H10 1.97 0.68 -0.05; Sc(s) 1.37 -0.94 -1.18; Al(s) -0.94 0.93 -1.25; Al(s) 1.90 1.91 -1.29; H(l) 4.05 0.91 1.07; H(l) -0.66 -4.15 1.15; H(l) 4.36 -2.74 2.11"}}, "notes": ["Some of the clean face's values are from a cell of another width."], "doubts": ["Some of these results are doubtful; see the notes after them."], "notes_on_the_results": {"doubts": ["AlH(CH3)2*, with the layer, moves an atom of the slab by about 1.38 Å, so it doesn't simply lie on the face as that was cut.", "In rev-vdW-DF2 1 of 6 starts of AlH(CH3)2* on the clean face didn't stay as they were. The lowest of those became Al(CH3)2* + H*, 0.02 eV below the given state, which may be short-lived.", "Al(CH3)2*, with the layer, moves an atom of the slab by about 1.36 Å, so it doesn't simply lie on the face as that was cut.", "H*, with the layer, moves an atom of the slab by about 1.32 Å, so it doesn't simply lie on the face as that was cut.", "The top, with the layer, moves an atom of the slab by about 1.44 Å, so it doesn't simply lie on the face as that was cut."]}, "run_times": ["a search for a fragment's layers with the learned potential PET-MAD (229 atoms): 9,139 s on 16 vCPUs (AMD EPYC).", "anneals by molecular dynamics, and relaxations with a learned potential, and not DFT (177 atoms): 82 s on one shared H100.", "relaxations with a learned potential, and not DFT (177 atoms): 2 s on one shared H100.", "rev-vdW-DF2 relaxation of a slab in our DFT code, 5 runs (177 atoms): 241 to 696 s each on 16 vCPUs (AMD EPYC).", "rev-vdW-DF2 single point on a slab in our DFT code, with a search for lower electronic states, 4 runs (177 to 187 atoms): 137 to 257 s each on 16 vCPUs (AMD EPYC, Intel Xeon).", "a search for a fragment's poses with the learned potential PET-MAD (122 atoms): 1,360 s on 16 vCPUs (AMD EPYC).", "a search for a step's saddles with the learned potential PET-MAD, 2 runs (122 to 187 atoms): 1,742 to 2,903 s each on 16 vCPUs (AMD EPYC).", "a search for a fragment's poses among spectators with the learned potential PET-MAD (187 atoms): 6,641 s on 16 vCPUs (Intel Xeon).", "rev-vdW-DF2 search for a saddle and its ends in our DFT code, with the learned potential PET-MAD choosing the steps (187 atoms): 1,633 s on 16 vCPUs (AMD EPYC).", "r²SCAN+rVV10 single point on a slab in our DFT code, with a search for lower electronic states, 2 runs (177 to 187 atoms): 129 to 215 s each on 16 vCPUs (AMD EPYC, Intel Xeon).", "optB88-vdW single point on a slab in our DFT code, with a search for lower electronic states, 2 runs (177 to 187 atoms): 42 to 58 s each on 16 vCPUs (AMD EPYC).", "RPBE single point on a slab in our DFT code, with a search for lower electronic states, 2 runs (177 to 187 atoms): 36 to 62 s each on 16 vCPUs (AMD EPYC, Intel Xeon).", "rev-vdW-DF2 force constants of an adsorbate by finite differences in our DFT code, 2 runs (187 atoms): 731 to 741 s each on 16 vCPUs (AMD EPYC)."]}